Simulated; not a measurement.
{"formula": "Ca2Ni3IrAs4", "space_group": "P-4m2", "property": "magnetic moments under pressure", "method": {"name": "r²SCAN, from cells of slightly less and more volume with the shape and atoms relaxed, at 0 K", "program": "dft", "known_error": "In our tests of r²SCAN on three strongly magnetic metals, the net moment's fall with pressure was within 12% of the measured one in two of them, but three times too small in YFe₂, and in 29 crystals whose d ln m/d ln V was 1 or more, another meta-GGA found no magnetic order in half, and typically differed by a factor of two in the rest."}, "notes": ["The values leave out spin–orbit coupling.", "The remaining notes are on the crystal's structure and ground state.", "r²SCAN can give a metal moments that are too large, or that the real one lacks, and can choose the wrong order."], "caution": "The crystal's structure or ground state is in some doubt; see the notes after the results.", "structure": {"cell": {"a": 4.119, "c": 9.752}, "sites": [["Ca", "2g", 0, 0.5, 0.2551], ["Ni", "1a", 0, 0, 0], ["Ni", "2g", 0, 0.5, 0.62], ["Ir", "1b", 0.5, 0.5, 0], ["As", "1c", 0.5, 0.5, 0.5], ["As", "1d", 0, 0, 0.5], ["As", "2g", 0, 0.5, 0.8581]], "relaxed_in": "r²SCAN", "starting_structure": "a calculated one from the Alexandria database"}, "values": {"log_moment_slope_with_log_volume": 3.54, "hydrostatic_bulk_modulus_GPa": 116}, "ground_state": {"method": "r²SCAN", "program": "dft", "energy_above_hull_meV_per_atom": 35, "magnetic_order": "ferromagnetic", "kind_of_order_is_decided_in_this_method": false}, "notes_on_the_results": {"notes": ["With 2% less and more volume (steps of 0.02 in ln V), and the shape and atoms relaxed, in the same magnetic order, the pressure changes by +2.44 and −2.20 GPa, which is a bulk modulus of 116 GPa. Each 1% of volume changes a by 0.41% and c by 0.19%.", "The integral of the spin density's size, which is 0.09 μB per atom, changes by −6.11% when squeezed and by +8.04% when stretched, so d ln m/d ln V is 3.54. The net moment changes by −0.056 and +0.075 μB per formula unit.", "The remaining notes are on the crystal's structure and ground state.", "The magnetic order is undecided, since the lowest states are too close to rank with confidence."]}, "run_times": {"this_property": ["r²SCAN relaxation in a fixed cell, 7 runs (10 atoms, 576 k-points, spin-polarised): from 22 s (1 step) to 63 s (5 steps) on 16 vCPUs (Intel Xeon), summing to 4.7 min."]}}